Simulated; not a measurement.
{"material": "amorphous SiO₂/largely crystalline HfO₂ with an oxide layer of 75% Pr and 25% P", "family": "dipole layers between amorphous silica and largely crystalline hafnia", "design": {"dopant": "Pr", "codopant": "P", "share": 25}, "added_cations_1e14_per_cm2": {"P": 1.81, "Pr": 5.44}, "method": "Learned potentials made this structure. NEP89 quenched the two films, and PET-MAD relaxed them, and then, with every mass set to 25 u, melted the middle of the stack at 5000 K, held it at 3200 K for 4.5 ps, cooled it to 1400 K in 9 ps and then to 100 K, and relaxed it. r²SCAN in our DFT code at 500 eV (PAW, Γ point, dipole correction) then relaxed it for up to 12 steps, towards 0.12 eV/Å. Atoms tagged 0 stayed where the potentials put them, and those tagged 2 moved as one body. The undoped stacks' and crystalline oxides' values were calculated beforehand in our DFT code, with the same PAW files. A threshold shift is the vacuum step of a blank, which is the same stack with a layer of HfO₂, less this stack's. The learned potential is poor for open 4f shells, so it melted La in place of Pr, and only the DFT relaxation tells the two apart. There Pr is trivalent, with its 4f electrons held in the core, so their levels are left out of the gap. In trials with P alone, no chain of bonds joined the silica to the hafnia in 3 of 16 cells. The shift of such a cell is that of two separate faces with the oxide between them, and not of a bonded gate stack.", "check_against_measurements": "This method missed its check: for six elements, differences between mean shifts were 0.32 V off, where 0.25 was allowed and predicting no change gives 0.44. That supports a large change's direction, and not its size. The other quantities are unchecked. No measured shift was compared for P. No measured shift was compared for Pr.", "limits": "There is no silicon channel, gate metal or fixed charge, and the layer was put at the interface by hand. The potentials have no explicit long-range electrostatics. PET-MAD's energies favour large dipoles more than r²SCAN's do, so it probably exaggerates differences between layers. The slab's free faces can set its gap. The melt's height is fixed by an assumed volume for each oxide, which the added thickness mostly repeats.", "note": "This is one small glass. Its step scatters from glass to glass by 0.6 to 1.2 V, depending on the layer, so only the mean of many is a prediction. A state's shares are as our DFT code divides it among the atoms, and another division would give other shares.", "caution": "Some of these results are doubtful; see the notes after them.", "zero_of_the_shifts": "The blank only adds HfO₂ to HfO₂, which should shift nothing, yet its vacuum step lies 0.26 ± 0.05 V from that of the stack with no layer, for an unknown cause. So the zero of these shifts is unsure by about that much, and those from the blank were mostly more negative than the measured ones.", "threshold_shift_of_all_cells_V": {"mean": -0.484, "standard_error": 0.085, "cells": 127, "mean_from_the_stack_with_no_layer": -0.223}, "r2SCAN": {"vacuum_step_hafnia_less_silica_eV": -2.894, "slab_gap_eV": 3.288, "highest_filled_state_shares": {"O": 0.95, "Si": 0.03, "Hf": 0.0, "P": 0.0, "Pr": 0.02}, "lowest_empty_state_shares": {"O": 0.43, "Si": 0.0, "Hf": 0.56, "P": 0.0, "Pr": 0.01}, "threshold_shift_V": 1.525, "largest_force_left_eV_per_angstrom": 0.08, "dopants": {"P": {"effective_coordination_number": 3.94, "oxygen_bond_angstrom": 1.539, "share_of_its_oxygens_on_Si": 0.38, "share_of_its_oxygens_on_Hf": 0.12}, "Pr": {"effective_coordination_number": 5.03, "oxygen_bond_angstrom": 2.393, "share_of_its_oxygens_on_Si": 0.46, "share_of_its_oxygens_on_Hf": 0.42}}, "Si_O_Si_bridges": 40, "oxygens_on_one_Si": 16, "O_O_bonds": 0}, "structure_from_the_learned_potentials": {"cell_angstrom": [10.5, 10.5, 30.0], "elements": "O O Si O O O O Si Si O O Si O O O Si O O Si Si Si O O Si O O O Si O O Si Si O O O O O Si Si O O O Si Si O O Si O O Si O O O O O O O O O Si O Si Si O O O O Si Si O O Si Hf O O O Hf Hf O O O Hf O Hf O Hf Hf O O Hf Hf O O O O Hf O O O O Hf Hf O Hf Hf O O O O O O O O O Hf Hf Hf Hf O O O O O Hf O O Hf O O O O Hf O O O Hf Hf O O O Hf O O O O O P P O O Pr Pr O Pr O Pr Pr Pr O O O O O O O O", "tags": "1000101110101100011011011111001100111011010100010001010111100101000010001122121211112122222221222112121221121122111212221221111111121222112212211111111111111111111111", "positions_angstrom": [[9.564, 2.785, 10.575], [0.514, 7.755, 8.14], [7.578, 5.099, 6.179], [5.448, 2.96, 7.533], [0.616, 0.634, 15.376], [6.96, 9.418, 5.962], [0.184, 5.883, 12.176], [8.067, 2.789, 11.257], [2.59, 0.585, 9.54], [1.35, 4.02, 5.594], [2.967, 7.03, 13.104], [0.034, 3.964, 6.579], [1.245, 1.472, 9.707], [4.514, 2.938, 14.781], [3.249, 5.728, 5.825], [6.077, 6.374, 8.433], [7.47, 6.648, 5.605], [9.722, 6.283, 9.742], [10.193, 1.359, 10.128], [3.808, 7.034, 6.589], [6.872, 5.708, 11.374], [7.429, 4.252, 11.058], [5.039, 7.69, 5.76], [1.57, 1.882, 15.182], [8.132, 6.667, 11.777], [7.189, 1.763, 10.37], [2.939, 0.15, 11.071], [3.759, 8.244, 13.795], [6.71, 7.757, 7.866], [0.316, 5.029, 7.77], [6.832, 0.276, 9.892], [3.683, 2.613, 13.313], [4.504, 6.445, 7.963], [2.979, 3.756, 7.666], [8.165, 9.593, 13.097], [9.946, 0.375, 11.396], [10.098, 5.79, 19.643], [4.164, 3.02, 8.49], [9.704, 6.757, 11.272], [7.876, 9.65, 10.428], [4.05, 3.232, 5.342], [1.892, 6.084, 9.642], [5.555, 2.891, 5.927], [8.953, 9.605, 11.66], [9.461, 0.794, 8.773], [3.743, 1.508, 8.898], [9.966, 0.881, 7.243], [5.449, 10.368, 10.618], [0.534, 10.145, 6.931], [2.902, 4.169, 6.075], [2.411, 9.718, 8.67], [6.086, 6.284, 10.039], [6.595, 4.036, 5.415], [3.238, 3.978, 12.685], [0.008, 2.388, 6.967], [4.505, 9.29, 12.756], [2.772, 9.148, 14.716], [0.844, 3.38, 15.245], [4.955, 7.788, 14.818], [0.559, 6.25, 8.781], [9.084, 4.483, 6.013], [4.376, 0.068, 11.776], [1.488, 8.949, 7.584], [4.413, 3.859, 9.827], [8.576, 0.774, 6.433], [6.12, 1.372, 5.752], [6.996, 5.216, 7.714], [7.029, 0.372, 6.688], [0.287, 3.856, 16.738], [2.605, 8.134, 6.699], [6.599, 0.377, 8.312], [6.583, 7.89, 6.241], [1.698, 2.121, 19.116], [3.206, 9.112, 20.766], [6.486, 5.544, 24.65], [1.567, 0.296, 22.844], [1.476, 5.311, 19.269], [2.678, 9.043, 23.126], [2.832, 1.953, 16.354], [9.344, 3.795, 22.645], [2.922, 0.446, 18.868], [1.079, 9.194, 15.789], [7.214, 8.511, 16.216], [9.053, 3.859, 20.417], [4.044, 2.046, 24.614], [1.585, 9.261, 19.09], [0.091, 0.293, 24.231], [4.097, 0.297, 22.65], [9.292, 2.046, 24.605], [2.681, 2.046, 23.135], [7.928, 5.544, 23.122], [9.291, 5.549, 24.601], [6.487, 9.039, 24.65], [2.96, 3.783, 18.971], [1.235, 2.044, 24.658], [5.342, 0.29, 24.235], [4.094, 3.793, 22.651], [0.049, 8.724, 20.344], [2.934, 2.025, 20.971], [6.813, 3.792, 22.843], [3.937, 7.13, 20.368], [5.341, 7.291, 24.228], [8.011, 5.564, 20.982], [5.342, 3.792, 24.236], [7.93, 2.043, 23.128], [4.979, 7.522, 18.723], [0.526, 3.51, 20.081], [1.564, 3.794, 22.845], [5.239, 5.441, 20.242], [5.565, 10.5, 18.894], [9.341, 7.293, 22.639], [6.814, 0.292, 22.841], [8.108, 7.741, 18.767], [8.698, 5.254, 14.328], [6.774, 1.649, 18.424], [0.089, 3.794, 24.234], [8.373, 9.4, 17.544], [2.678, 5.546, 23.128], [1.234, 5.546, 24.652], [9.346, 0.298, 22.643], [8.082, 9.071, 21.091], [4.092, 7.291, 22.644], [6.486, 2.04, 24.654], [4.276, 0.457, 20.365], [8.49, 2.004, 21.037], [0.609, 0.58, 19.799], [9.355, 0.129, 20.625], [5.165, 2.542, 17.225], [7.735, 3.486, 18.898], [9.282, 4.471, 16.625], [2.778, 5.446, 20.998], [0.089, 7.293, 24.226], [8.239, 0.325, 19.026], [1.561, 7.294, 22.834], [4.044, 9.042, 24.6], [7.928, 9.043, 23.12], [4.227, 3.767, 20.561], [7.467, 0.659, 16.76], [6.812, 7.293, 22.833], [1.236, 9.041, 24.65], [9.093, 7.361, 20.502], [9.293, 9.044, 24.596], [4.042, 5.546, 24.606], [10.378, 9.326, 17.547], [2.195, 7.208, 19.294], [0.181, 7.687, 15.009], [8.116, 4.518, 15.524], [4.386, 2.012, 16.035], [0.44, 2.517, 17.599], [8.033, 2.296, 12.774], [7.229, 1.018, 14.334], [4.754, 9.035, 16.865], [7.63, 3.108, 15.372], [1.123, 5.857, 14.077], [5.849, 5.951, 12.57], [6.732, 5.86, 18.452], [3.602, 5.589, 10.99], [7.206, 7.288, 14.154], [4.879, 0.638, 15.613], [9.963, 8.341, 11.519], [7.031, 5.444, 16.128], [5.44, 2.222, 20.134], [2.402, 8.872, 17.287], [4.66, 1.475, 12.621], [1.188, 5.083, 17.266], [2.36, 1.787, 13.793]]}, "structure_after_r2SCAN": {"cell_angstrom": [10.5, 10.5, 30.0], "elements": "O O Si O O O O Si Si O O Si O O O Si O O Si Si Si O O Si O O O Si O O Si Si O O O O O Si Si O O O Si Si O O Si O O Si O O O O O O O O O Si O Si Si O O O O Si Si O O Si Hf O O O Hf Hf O O O Hf O Hf O Hf Hf O O Hf Hf O O O O Hf O O O O Hf Hf O Hf Hf O O O O O O O O O Hf Hf Hf Hf O O O O O Hf O O Hf O O O O Hf O O O Hf Hf O O O Hf O O O O O P P O O Pr Pr O Pr O Pr Pr Pr O O O O O O O O", "tags": "1000101110101100011011011111001100111011010100010001010111100101000010001122121211112122222221222112121221121122111212221221111111121222112212211111111111111111111111", "positions_angstrom": [[9.577, 2.762, 10.588], [0.514, 7.755, 8.14], [7.578, 5.099, 6.179], [5.448, 2.96, 7.533], [0.609, 0.443, 15.241], [6.96, 9.418, 5.962], [0.143, 5.78, 12.139], [8.085, 2.76, 11.273], [2.588, 0.586, 9.528], [1.35, 4.02, 5.594], [2.954, 6.963, 13.064], [0.034, 3.964, 6.579], [1.248, 1.471, 9.713], [4.436, 2.859, 14.741], [3.249, 5.728, 5.825], [6.077, 6.374, 8.433], [7.47, 6.648, 5.605], [9.708, 6.283, 9.726], [10.196, 1.34, 10.129], [3.808, 7.034, 6.589], [6.87, 5.66, 11.356], [7.43, 4.213, 11.031], [5.039, 7.69, 5.76], [1.549, 1.702, 15.051], [8.122, 6.626, 11.781], [7.201, 1.701, 10.427], [2.942, 0.133, 11.054], [3.775, 8.161, 13.745], [6.71, 7.757, 7.866], [0.316, 5.029, 7.77], [6.85, 0.236, 9.885], [3.658, 2.559, 13.244], [4.504, 6.445, 7.963], [2.979, 3.756, 7.666], [8.15, 9.543, 13.082], [9.949, 0.333, 11.384], [9.975, 5.597, 19.593], [4.164, 3.02, 8.49], [9.697, 6.715, 11.266], [7.896, 9.599, 10.404], [4.05, 3.232, 5.342], [1.888, 6.097, 9.647], [5.555, 2.891, 5.927], [8.96, 9.562, 11.646], [9.461, 0.794, 8.773], [3.743, 1.508, 8.898], [9.966, 0.881, 7.243], [5.468, 10.298, 10.606], [0.534, 10.145, 6.931], [2.902, 4.169, 6.075], [2.411, 9.718, 8.67], [6.072, 6.264, 10.04], [6.595, 4.036, 5.415], [3.199, 3.952, 12.671], [0.008, 2.388, 6.967], [4.47, 9.24, 12.717], [2.857, 9.039, 14.77], [0.819, 3.201, 15.172], [4.989, 7.671, 14.723], [0.559, 6.25, 8.781], [9.084, 4.483, 6.013], [4.379, 0.027, 11.738], [1.488, 8.949, 7.584], [4.444, 3.836, 9.831], [8.576, 0.774, 6.433], [6.12, 1.372, 5.752], [6.996, 5.216, 7.714], [7.029, 0.372, 6.688], [0.23, 3.652, 16.66], [2.605, 8.134, 6.699], [6.599, 0.377, 8.312], [6.583, 7.89, 6.241], [1.565, 1.939, 19.092], [3.136, 8.931, 20.715], [6.38, 5.357, 24.603], [1.461, 0.109, 22.797], [1.356, 5.125, 19.209], [2.572, 8.856, 23.079], [2.792, 1.73, 16.237], [9.238, 3.608, 22.598], [2.786, 0.283, 18.816], [1.096, 9.012, 15.734], [7.156, 8.46, 16.153], [8.928, 3.693, 20.365], [3.938, 1.859, 24.567], [1.46, 9.092, 19.01], [-0.014, 0.106, 24.184], [3.991, 0.11, 22.603], [9.187, 1.859, 24.558], [2.575, 1.859, 23.088], [7.822, 5.356, 23.075], [9.185, 5.362, 24.554], [6.382, 8.852, 24.604], [2.835, 3.591, 18.934], [1.129, 1.857, 24.611], [5.237, 0.103, 24.188], [3.989, 3.606, 22.604], [-0.056, 8.553, 20.308], [2.825, 1.837, 20.934], [6.708, 3.604, 22.796], [3.821, 6.958, 20.272], [5.236, 7.104, 24.181], [7.891, 5.403, 20.929], [5.236, 3.605, 24.189], [7.824, 1.856, 23.081], [4.875, 7.357, 18.644], [0.396, 3.331, 20.039], [1.459, 3.607, 22.798], [5.108, 5.255, 20.168], [5.427, 10.366, 18.741], [9.236, 7.106, 22.592], [6.708, 0.105, 22.794], [8.066, 7.601, 18.7], [8.607, 5.14, 14.305], [6.682, 1.508, 18.324], [-0.016, 3.607, 24.187], [8.325, 9.292, 17.466], [2.572, 5.359, 23.081], [1.128, 5.359, 24.605], [9.24, 0.111, 22.596], [7.962, 8.877, 21.055], [3.986, 7.104, 22.597], [6.381, 1.853, 24.607], [4.168, 0.281, 20.256], [8.366, 1.826, 20.997], [0.463, 0.404, 19.75], [9.22, -0.05, 20.576], [5.07, 2.399, 17.168], [7.618, 3.353, 18.856], [9.225, 4.241, 16.546], [2.66, 5.26, 20.952], [-0.017, 7.106, 24.179], [8.069, 0.123, 19.01], [1.455, 7.107, 22.787], [3.938, 8.855, 24.554], [7.822, 8.856, 23.073], [4.11, 3.584, 20.504], [7.504, 0.597, 16.701], [6.706, 7.106, 22.786], [1.13, 8.854, 24.604], [9.006, 7.195, 20.439], [9.188, 8.857, 24.549], [3.937, 5.359, 24.559], [10.348, 9.192, 17.483], [2.064, 7.023, 19.252], [0.306, 7.458, 14.976], [8.026, 4.402, 15.498], [4.341, 1.873, 15.945], [0.369, 2.318, 17.532], [8.093, 2.301, 12.796], [7.191, 0.942, 14.259], [4.684, 8.894, 16.739], [7.424, 3.04, 15.348], [1.215, 5.63, 13.968], [5.838, 5.891, 12.55], [6.663, 5.745, 18.443], [3.626, 5.571, 10.947], [7.219, 7.173, 14.096], [4.916, 0.533, 15.511], [9.968, 8.292, 11.538], [7.023, 5.389, 16.16], [5.325, 2.045, 20.079], [2.366, 8.682, 17.273], [4.685, 1.442, 12.579], [1.112, 4.881, 17.22], [2.34, 1.686, 13.661]]}, "notes_on_the_results": {"known_limit": "Where our DFT code holds a lanthanide's 4f shell in the core, it uses pslibrary's PAW files with an added f projector. That projector was set by agreement with VASP, so a repeat in VASP isn't wholly independent. "}, "run_times": ["melt and quench of 2 cells with the learned potential PET-MAD, 64 runs (166 atoms): 2,110 to 5,185 s each on 4 vCPUs (AMD EPYC, Intel Xeon).", "r²SCAN relaxation in our DFT code, 127 runs (166 atoms): 153 to 1,042 s each on 16 vCPUs (AMD EPYC, Intel Xeon).", "HSE06 single point in our DFT code, 4 runs (166 atoms): 473 to 722 s each on 16 vCPUs (AMD EPYC)."]}